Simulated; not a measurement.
{"formula": "MnNb3S6", "space_group": "P6_322", "property": "electric field gradients and quadrupole couplings", "method": {"name": "r²SCAN", "program": "dft", "known_error": "In our tests on 74 crystals, none a known magnet or with a U, 83 quadrupole couplings lay typically 10% from the measured ones, but small ones can be far off, and in four salts with nearly degenerate d orbitals Fe's Mössbauer splittings were mostly 1.6 to 3 times too large."}, "notes": ["The gradients are for atoms at rest. Vzz is the tensor's principal value of largest size. A coupling is the size of eQVzz/h, for the isotope's tabulated quadrupole moment Q (Stone, IAEA, INDC(NDS)-0833, 2021). A site's number counts its element's sites in the structure's order.", "The gradients are those of the magnetic state, whose order, uneven filling of the orbitals or slight distortion can give a site a gradient or an asymmetry that the structure's symmetry forbids. Where it makes a site's atoms differ, the largest is given. An NQR line leaves out the hyperfine field of that order, which would split it.", "The remaining notes are on the crystal's structure and ground state.", "Without a U, r²SCAN can turn an insulating sulfide or selenide with moments into a metal, as r²SCAN did GaV₄S₈ in our tests, though most such metals had no gap in HSE06 either.", "r²SCAN can give a metal moments that are too large, or that the real one lacks, and can choose the wrong order."], "caution": "Some of these results are doubtful; see the notes after them.", "values": {"sites": {"Mn": {"Vzz_1e21_V_per_m2": -2.67, "asymmetry": 0.0, "isotope": "55Mn", "quadrupole_coupling_size_MHz": 21.3, "highest_NQR_line_MHz": 6.39}, "Nb1": {"Vzz_1e21_V_per_m2": -3.47, "asymmetry": 0.0, "Vzz_axis": "along c", "isotope": "93Nb", "quadrupole_coupling_size_MHz": 26.9, "highest_NQR_line_MHz": 4.48}, "Nb2": {"Vzz_1e21_V_per_m2": -3.29, "asymmetry": 0.0, "Vzz_axis": "along c", "isotope": "93Nb", "quadrupole_coupling_size_MHz": 25.5, "highest_NQR_line_MHz": 4.25}, "S": {"Vzz_1e21_V_per_m2": 2.94, "asymmetry": 0.73, "isotope": "33S", "quadrupole_coupling_size_MHz": 4.93, "highest_NQR_line_MHz": 2.67}}}, "structure": {"cell": {"a": 5.822, "c": 12.569}, "sites": [["Mn", "2c", "1/3", "2/3", 0.25], ["Nb", "2a", 0, 0, 0], ["Nb", "4f", "1/3", "2/3", 0.5014], ["S", "12i", 0.0015, 0.3325, 0.624]], "relaxed_in": "r²SCAN", "starting_structure": "a calculated one from the Materials Project"}, "ground_state": {"method": "r²SCAN", "program": "dft", "energy_above_hull_meV_per_atom": 0, "magnetic_order": "ferromagnetic"}, "notes_on_the_results": {"notes": ["By Löwdin's projections, Nb1's d orbitals hold 4.14 electrons, and dxy + dx²−y² − (dxz + dyz)/2 − dz² is +0.07, with z along the axis of Vzz; Nb2's d orbitals hold 4.15 electrons, and dxy + dx²−y² − (dxz + dyz)/2 − dz² is +0.05, with z along the axis of Vzz. These counts move charge from anions to cations, so they compare only between sites with like neighbours, and to about 0.03 electron. A positive imbalance makes Vzz more positive, but uneven p orbitals, which aren't counted, often outweigh it.", "At Mn and S, a coarser mesh of k-points may change the gradient by up to a quarter, or by 0.04 × 10²¹ V/m² where it is small."]}, "run_times": {"this_property": ["r²SCAN single point with electric field gradients, 2 runs (20 atoms, spin-polarised): 56 s (605 k-points) and 57 s (324 k-points) on 16 vCPUs (AMD EPYC).", "r²SCAN single point (20 atoms, 324 k-points, spin-polarised): 44 s on 16 vCPUs (AMD EPYC).", "Together these used 42 vCPU-minutes."]}}